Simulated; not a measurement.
{"formula": "CmV(PO4)2", "space_group": "C2", "property": "band gap", "method": {"name": "HSE06, without phonons or spin–orbit coupling, but for the values that name the coupling", "program": "dft", "known_error": "We have no test on such magnets, and in our tests on four magnetic dioxides of actinides HSE06 missed the measured gap by 0.3 eV on average."}, "notes": ["Whether the gap is direct is judged in the zone of the magnetic cell, which is twice as large as the crystal's primitive cell and folds its bands.", "Excitations within a partly filled d shell can absorb light far below this gap.", "That is with the moments along c, and is only an estimate, since a magnet's band edges may be other states in the two methods.", "The remaining notes are on the crystal's structure and ground state.", "Nearly all the compounds of Cm from which the hull is built are copies of like elements' compounds, so a missing competing phase is likelier than usual.", "r²SCAN+U can choose the wrong magnetic order, or give one to a crystal that really has none."], "caution": "The crystal's structure or ground state is in some doubt; see the notes after the results.", "values": {"band_gap_eV": 3.47, "gap_type": "direct", "least_direct_gap_eV": 3.47, "band_gap_with_spin_orbit_eV": 3.47, "sizes_of_the_largest_moments_within_atomic_spheres_μB": {"Cm": 6.52, "V": 1.51}}, "structure": {"cell": {"a": 7.857, "b": 5.233, "c": 7.129, "beta": 92.96}, "sites": [["Cm", "2a", 0, 0, 0], ["V", "2b", 0, 0.951, 0.5], ["P", "4c", 0.1334, 0.445, 0.2738], ["O", "4c", 0.0048, 0.222, 0.2952], ["O", "4c", 0.041, 0.7061, 0.27], ["O", "4c", 0.2071, 0.3941, 0.0811], ["O", "4c", 0.2399, 0.9365, 0.5591]], "relaxed_in": "r²SCAN+U (U = 1 eV on V)", "starting_structure": "a guess, made by putting other elements into another crystal's structure, with its cell estimated from like compounds, by learned potentials and a fit to DFT's volumes"}, "ground_state": {"method": "r²SCAN+U", "program": "dft", "energy_above_hull_meV_per_atom": 26, "band_gap_eV": 1.77, "band_gap_with_spin_orbit_eV": 1.76, "magnetic_order": "antiferromagnetic", "kind_of_order_is_decided_in_this_method": false}, "notes_on_the_results": {"notes": ["Spin–orbit coupling doesn't change the gap in r²SCAN+U on this structure, and so is taken not to change HSE06's.", "The remaining notes are on the crystal's structure and ground state.", "The magnetic order is undecided, since the lowest states are too close to rank with confidence.", "The gap depends on the order: in r²SCAN+U and on the same k-points, another state, with a net moment of 5.0 μB per formula unit, has a gap that is 0.06 eV narrower."]}, "run_times": {"this_property": ["HSE06 single point with band energies (24 atoms, 24 k-points, bands at 4 k-points, spin-polarised): 8.0 min on 16 vCPUs (Intel Xeon)."]}}